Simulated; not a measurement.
{"formula": "Se2F", "space_group": "P1", "property": "spin–orbit splittings at the band edges", "method": {"name": "r²SCAN with spin–orbit coupling", "program": "dft", "known_error": "In our tests on 11 semiconductors with no atom heavier than tellurium, r²SCAN's split-off energies were typically 5% under the measured ones (in Carrier and Wei, arXiv:cond-mat/0403409), while its gaps are usually too narrow, and its spin splittings have had only one test against measurement (Sakano et al., arXiv:1205.3005)."}, "notes": ["The bands, and so the gap, were made self-consistent with spin–orbit coupling, with no atom moved.", "Coordinates of k are in the reciprocal axes of the conventional cell.", "The remaining notes are on the crystal's structure and ground state.", "The gap in r²SCAN+rVV10 is typically 20 to 30% too narrow, by our tests."], "caution": "The crystal's structure or ground state is in some doubt; see the notes after the results.", "structure": {"cell": {"a": 4.724, "b": 5.588, "c": 6.202, "alpha": 113.95, "beta": 93.83, "gamma": 113.12}, "sites": [["Se", "1a", 0, 0, 0], ["Se", "1a", 0.1832, 0.7511, 0.6529], ["Se", "1a", 0.4754, 0.425, 0.17], ["Se", "1a", 0.7192, 0.2898, 0.4247], ["F", "1a", 0.2853, 0.5592, 0.8175], ["F", "1a", 1.0333, 0.8986, 0.4697]], "relaxed_in": "r²SCAN+rVV10", "starting_structure": "a calculated one from the Alexandria database"}, "values": {"r²SCAN_gap_without_the_coupling_eV": 1.26, "r²SCAN_gap_with_the_coupling_eV": 1.22, "valence_top_at": "near k = (0.02, −0.5, 0.49)", "conduction_bottom_at": "near k = (0.25, 0.25, −0.29)", "valence_spin_splitting_meV": 8, "valence_spin_splitting_coefficient_α_eV_Å": 0.24, "conduction_spin_splitting_meV": 40}, "ground_state": {"method": "r²SCAN+rVV10", "program": "dft", "energy_above_hull_meV_per_atom": 96, "magnetic_order": "none"}, "notes_on_the_results": {"notes": ["Without the coupling, neither edge is a threefold level that lies clear of the other bands, so no split-off energy is given.", "Spins at the valence edge: the band's two branches lie 7.9 meV apart. The edge lies 0.030 Å⁻¹ from the zone-boundary point k = (0, 0.5, −0.5), where time reversal makes them meet, and under 1 meV higher than the band there. Near that point they part by 2αk, with a linear coefficient α of 0.24 eV Å roughly along [1 −2 −3] and next to nothing across it. The edge's offset is partly in a direction with less splitting, and parts the levels only as 0.016 Å⁻¹ would at the largest α. The spins keep mostly to one axis, roughly along [3 2 2]. Their component along it makes up 98% of their squared length, with each direction of k weighted by its splitting squared. Rashba's pattern makes up 40% of the spins' squared length, with the same weights.", "Spins at the conduction edge: the band's two branches lie 40 meV apart, with their spins roughly along [0 3 2]. The edge is a valley away from the k-points at which time reversal makes them meet, so it has no linear coefficient. Of such points the band comes nearest to the edge at the zone-boundary point k = (0, 0.5, −0.5), 57 meV higher, near which its branches part by 2αk, with α of 0.35 eV Å roughly along [1 3 3], 0.22 roughly along [3 3 −2], and 0.07 at right angles to both.", "The remaining notes are on the crystal's structure and ground state.", "The crystal's relaxation moved far from the starting structure."]}, "run_times": {"this_property": ["r²SCAN single point, 2 runs (6 atoms): 11 s (80 k-points) and 25 s (294 k-points) on 4 vCPUs (AMD EPYC).", "r²SCAN single point with band energies (6 atoms, 80 k-points, bands at 279 k-points): 9 s on 16 vCPUs (AMD EPYC).", "r²SCAN single point with band energies, 3 runs (6 atoms, 80 k-points): from 11 s (bands at 15 k-points) to 19 s (bands at 61 k-points) on 4 vCPUs (AMD EPYC), summing to 43 s.", "r²SCAN+SOC single point with band energies (6 atoms, 80 k-points, with a search for the band edges over many further k-points): 23 s on 16 vCPUs (AMD EPYC).", "Together these used 14 vCPU-minutes."]}}